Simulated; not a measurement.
{"fragment": "H", "formula": "H", "covered_by": "CH3*, 6 in the cell, or 5.3 a nm²", "face": "Mo(110)", "about": "Part of a network of reactions for the thermal atomic layer deposition of Mo on itself. The slab was cut from the crystal at rev-vdW-DF2's lattice (a = 3.149 Å), and is 6.7 Å thick, with its lowest 50% of atoms held. In rev-vdW-DF2's tests of this slab with Cl, CO and an adatom, a finer k-mesh than the energies' moved an energy of adsorption by up to 0.03 eV (1.5%), a wider cell (where the site was the same) by 0.02 eV (0.8%), and more held layers by 0.02 eV (0.9%), where the percentages are of those energies' mean size. ", "method": "Plane-wave PAW DFT in our DFT code. rev-vdW-DF2 made the structures and vibrations, from starts that learned potentials proposed, and r²SCAN+rVV10, optB88-vdW and RPBE are single points on those structures. optB88-vdW is close kin to rev-vdW-DF2, so their agreement shows little. RPBE has no dispersion, so it binds large fragments too weakly, to the slab and to each other. A star marks what is adsorbed. Energies are electronic, with no zero-point energy unless they say so. PET-MAD ran with D3 dispersion. The slab is Mo64, with its lowest 32 atoms held, in a cell of 1.12 nm² by 22.5 Å, with a dipole correction. Its k-mesh is 2×2 shifted for structures and 3×3 for energies, which are extrapolated from a Gaussian smearing of 0.2 eV. Each energy had a search for lower electronic states. rev-vdW-DF2's also tested for a magnet, and the other methods have spin only where it found one. In a bond or a structure the slab's atoms are marked (s) and the layer's (l), and z is from the slab's highest atom under the layer alone. Atoms count as bonded within 1.22 times the sum of their covalent radii plus 0.1 Å, and hollows of different stacking aren't told apart. Wavenumbers are with the slab held still, so by the reduced mass the stretch of a bond to one of its atoms is too low, by up to about half where that atom is much the lighter. The layer is held still too, so the stretch of a heavy atom's bond to one of its light atoms can be several times too low. The layer's copies are spectators, and whatever the equation names is added to them. Every structure has that same count, which stay whole on the slab but are arranged anew, and its energy is taken against the layer alone, as its own search arranged it, which needn't be the lowest way. What is added can squeeze the spectators into the rest of a small cell, which can cost more than on a wide face at this coverage. Only a metal atom that is added, bare or in a complex, may bond to spectators, and not if one of its ligands is their like. Any other bond to one counts as another species, and so as another step. Whether such a layer would form, or last at a process's temperature, isn't tested here.", "the_layer_alone_in_rev-vdW-DF2": {"copies_by_their_bonds": {"C to 3 Mo": 4, "C to 3 Mo; H to 1 Mo": 2}}, "known_errors": ["Against 9 binding energies of H, O and small molecules on Ru, Rh and Ir, derived from measurements, the mean absolute error was 0.33 eV (29% of the mean size) in rev-vdW-DF2, 0.49 (43%) in r²SCAN+rVV10, 0.33 (29%) in optB88-vdW and 0.29 (25%) in RPBE. In rev-vdW-DF2, all of them were too strong. RPBE's error is mostly that of NH₃ and two alkanes, which it binds too weakly or not at all. In rev-vdW-DF2, 7 differences between them of over 0.2 eV (0.61 on average) were 25% off, and 100% had the right sign. So rev-vdW-DF2 missed our pass mark (0.2 eV and 25%, with differences under 50% off and 85% right in sign). Trends between faces are barely tested. No measured case had a halogen, a precursor or a large ligand, or was on Mo or a compound.", "That check is of clean faces. Among spectators only two values were checked, water's binding among O on Ru and CO's barrier to burning among O on Rh (with 0.44 of a layer, against the measured 0.5), and the mean absolute error was 0.18 eV (20% of the mean size) in rev-vdW-DF2, 0.33 (37%) in r²SCAN+rVV10, 0.18 (21%) in optB88-vdW and 0.27 (30%) in RPBE. These are too few for a pass.", "A lower arrangement may exist. A fragment that is no step's reactant has seldom had such a start.", "Of 161 random states and tops on covered faces, a search twice as long from another seed found one lower by over 0.1 eV for 29 (18%), by 1.12 eV at most, and only a higher one for 25. It found one for 1 of the 2 that had none.", "In 14 random cases with no spin in the narrower cells, VASP's r²SCAN+rVV10 gave the saddles' heights over their two ends within 0.008 eV of this program's on average (1.0% of their mean size), and 0.04 eV at worst."], "search": "The learned potential PET-MAD relaxed 72 starts, and then 32 changes to the lowest. Some were set aside, as a spectator rose out of contact with the slab (4 starts). Another learned potential relaxed the lowest again. DFT relaxed 3 of the proposed structures.", "reaction": "0.5 H2(g) → H*", "its_energy_eV": {"covered": {"rev-vdW-DF2": -0.63, "r²SCAN+rVV10": -0.74, "optB88-vdW": -0.59, "RPBE": -0.49, "range": "0.25 eV, 41% of their mean size (0.15 eV without RPBE)", "signs": "agree"}, "clean": {"rev-vdW-DF2": -0.7, "r²SCAN+rVV10": -0.81, "optB88-vdW": -0.67, "RPBE": -0.58}}, "rise_from_the_clean_face_eV": {"rev-vdW-DF2": 0.07, "r²SCAN+rVV10": 0.07, "optB88-vdW": 0.08, "RPBE": 0.09, "range": "0.02 eV, of values near zero (0.01 eV without RPBE)", "signs": "agree"}, "in_rev-vdW-DF2": {"bonded": "H to 3 Mo", "bonded_on_the_clean_face": "H to 3 Mo", "bonds_to_the_slab_Å": {"H1–Mo(s)": [1.89, 2.02, 2.08]}, "bader_charge_e": -0.44, "work_function_eV": {"the_layer_alone": 3.56, "with_it": 3.58}, "wavenumbers_cm-1": "727 875 1282", "to_the_nearest_spectators_Å": ["H1–H(l) 2.41", "H1–H(l) 2.50", "H1–H(l) 2.60"], "structure_Å": "H1 0.00 0.00 1.03; Mo(s) -0.34 -1.65 -0.08; Mo(s) -1.26 0.98 0.01; Mo(s) 1.48 0.96 -0.07; H(l) -2.05 0.32 2.24; H(l) -0.95 1.95 2.26; H(l) -0.57 -2.31 2.08"}, "run_times": ["a search for a fragment's layers with the learned potential PET-MAD (128 atoms): 2,259 s on 16 vCPUs (AMD EPYC).", "anneals by molecular dynamics, and relaxations with a learned potential, and not DFT (88 atoms): 105 s on one shared H100.", "relaxations with a learned potential, and not DFT, 2 runs (88 to 89 atoms): 2 s each on one shared H100.", "rev-vdW-DF2 relaxation of a slab in our DFT code, 7 runs (88 to 89 atoms): 54 to 140 s each on 16 vCPUs (AMD EPYC, Intel Xeon).", "rev-vdW-DF2 single point on a slab in our DFT code, with a search for lower electronic states, 4 runs (88 to 89 atoms): 33 to 342 s each on 16 vCPUs (AMD EPYC, Intel Xeon).", "a search for a fragment's poses with the learned potential PET-MAD (65 atoms): 28 s on 16 vCPUs (AMD EPYC).", "a search for a fragment's poses among spectators with the learned potential PET-MAD (89 atoms): 179 s on 16 vCPUs (Intel Xeon).", "r²SCAN+rVV10 single point on a slab in our DFT code, with a search for lower electronic states, 2 runs (88 to 89 atoms): 146 to 522 s each on 16 vCPUs (AMD EPYC, Intel Xeon).", "optB88-vdW single point on a slab in our DFT code, with a search for lower electronic states, 2 runs (88 to 89 atoms): 44 to 193 s each on 16 vCPUs (AMD EPYC, Intel Xeon).", "RPBE single point on a slab in our DFT code, with a search for lower electronic states, 2 runs (88 to 89 atoms): 35 to 95 s each on 16 vCPUs (AMD EPYC, Intel Xeon).", "rev-vdW-DF2 force constants of an adsorbate by finite differences in our DFT code (89 atoms): 179 s on 16 vCPUs (Intel Xeon)."]}